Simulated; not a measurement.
{"formula": "SrNi3Sn2", "space_group": "P6_3/mmc", "property": "optical response and colour of a metal", "method": {"name": "r²SCAN", "program": "dft", "known_error": "In our tests on 21 metals, its reflectance near 633 nm missed the measured one by 4 percentage points in the median, but by 19 to 28 in copper, TiN and AuAl₂, and in an earlier test by 38 in VN."}, "notes": ["The spectrum is that of independent particles, without local fields or spin–orbit coupling. The free electrons' damping isn't calculated, but taken as 0.1 eV. The transitions between bands are smeared by 0.1 eV, and their lifetimes, which would smooth peaks and dips, are left out.", "A reflectance is a flat surface's at normal incidence, and the colour is that of its mirror reflection in daylight. They and ε are means over polarisations. The film is free-standing and has that mean ε, and the sunlight is AM1.5G. The sphere is far smaller than the wavelength, and a value for a range is a mean over photon energy.", "The lowest plasmon is taken as the first energy at which ε₁ rises through zero with an ε₂ under 2, or under 5 if that zero is sharp. The strongest peak of energy loss can lie far higher. Over 8 eV ε₁ often grazes zero, so the plasmon can be many eV wide, and another zero could have counted. Its energy hasn't been tested against measurement."], "values": {"unscreened_plasma_energy_of_free_electrons_eV": 4.48, "least_unscreened_plasma_energy_over_polarisations_eV": 1.47, "polarisation_of_plasmon_and_onset": "across c", "lowest_plasmon_eV": 13.01, "interband_onset_eV": null, "reflectance_percent": {"450 nm": 39, "550 nm": 44, "633 nm": 50, "650 nm": 51}, "permittivity_at_633_nm": {"ε1": -1.6, "ε2": 10}, "interband_ε2": {"0.5 eV": 30, "0.75 eV": 21, "1 eV": 19, "1.25 eV": 15, "1.5 eV": 14, "2 eV": 9.9, "3 eV": 7.5, "5 eV": 7.4}, "plasmonic_quality_−ε1/ε2_at_633_nm": 0.16, "colour_CIELAB": {"L*": 73, "a*": 2, "b*": 7, "C*": 7}, "sunlight_absorbed_by_an_opaque_piece_percent": 44, "daylight_through_a_10_nm_film_percent": 42, "width_of_hyperbolic_range_eV": 0.0, "absorption_of_a_small_sphere_in_water_um2_per_um3": {"400 to 700 nm": 26, "700 to 1350 nm": 7.1}, "mean_interband_ε2_from_800_to_2500_nm": 19}, "structure": {"cell": {"a": 4.241, "c": 15.022}, "sites": [["Sr", "2b", 0, 0, 0.25], ["Ni", "2a", 0, 0, 0], ["Ni", "4f", "1/3", "2/3", 0.0684], ["Sn", "4f", "1/3", "2/3", 0.5984]], "relaxed_in": "r²SCAN", "starting_structure": "a calculated one from the Alexandria database"}, "ground_state": {"method": "r²SCAN", "program": "dft", "energy_above_hull_meV_per_atom": 47, "magnetic_order": "none"}, "notes_on_the_results": {"notes": ["The free electrons' plasma energy is 4.48 eV (5.4 across c and 1.5 along c). The plasmon is given for light polarised across c, where the crystal conducts best. That polarisation's ε₁ first rises through zero at 3.08 eV, but with an ε₂ of 7.0 that is too damped to count as a plasmon. The lowest zero that is sharp, or has little loss, is the plasmon at 13.01 eV.", "Up to 8 eV, the mean ε₂ of the transitions between bands has a local peak of 8.2 at 4.4 eV. For light polarised across c, the ε₂ of the transitions between bands is already over 1 at 0.3 eV, the lowest energy that is looked at, so no onset is given. A clear window, in which it stays under 1 just above the plasmon, is looked for only where the plasmon lies under 5 eV.", "At 633 nm, by axis, ε is −4.4 + 8.8i across c and 4.1 + 13i along c. Depending on the polarisation, it reflects 53% across c and 42% along c, a contrast of 12 points by the unrounded values.", "Between 0.5 and 5 eV, a small sphere of it in water absorbs with its most prominent peak at 3.80 eV, where its cross-section for each volume is 43 μm² per μm³ and ε is 0.18 + 6.7i for the polarisation that absorbs most. By 5 eV that cross-section has risen further, to 63. The sphere's plasmon needs ε₁ near −3.5 and a small ε₂.", "From 0.49 eV to 3.08 eV, ε₁ is negative for one polarisation and positive for another, and that is the widest of several such stretches. But to count as hyperbolic it has to be larger in size than ε₂ in both, and no such range is 0.05 eV wide. Within that stretch it comes nearest at 0.96 eV, where ε is −31 + 23i across c and 12 + 19i along c."]}, "run_times": {"this_property": ["r²SCAN single point with independent-particle optics (12 atoms, 300 k-points, 203 bands, k·p interpolation between the k-points): 2.2 min on 4 vCPUs (AMD EPYC)."]}}